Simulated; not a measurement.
{"formula": "Y2IrB6", "space_group": "Pbam", "property": "Mössbauer parameters", "of": {"nucleus": "193Ir"}, "method": {"name": "r²SCAN", "program": "dft", "known_error": "These runs use's own PAW data, which differ from the ground state's."}, "notes": ["Spin–orbit coupling is left out, which can move the gradients at and beside Ir. In our tests it moved some heavy elements' by next to nothing, and Bi's in Bi₂Se₃ by over half."], "values": {"sites": {"Ir": {"isomer_shift_mm_per_s": -0.1, "quadrupole_splitting_mm_per_s": -1.26, "Vzz_1e21_V_per_m2": -8.15, "asymmetry": 0.15, "Vzz_axis": "at 51° to its shortest bond (to B)"}}}, "structure": {"cell": {"a": 9.214, "b": 11.534, "c": 3.637}, "sites": [["Y", "4g", 0.0549, 0.1241, 0], ["Y", "4g", 0.1765, 0.4124, 0], ["Ir", "4g", 0.1388, 0.6783, 0], ["B", "4h", 0.0166, 0.2866, 0.5], ["B", "4h", 0.0527, 0.5668, 0.5], ["B", "4h", 0.1178, 0.9675, 0.5], ["B", "4h", 0.1342, 0.8146, 0.5], ["B", "4h", 0.2066, 0.233, 0.5], ["B", "4h", 0.2479, 0.5791, 0.5]], "relaxed_in": "r²SCAN", "starting_structure": "a calculated one from the Open Quantum Materials Database"}, "ground_state": {"method": "r²SCAN", "program": "dft", "energy_above_hull_meV_per_atom": 38, "magnetic_order": "none"}, "notes_on_the_results": {"notes": ["The parameters are for atoms at rest. Velocities are for the γ ray of 73 keV. The splitting has the sign of eQVzz, for the ground level's tabulated quadrupole moment Q of +751 mb (Stone, IAEA, INDC(NDS)-0833, 2021).", "By Löwdin's projections in the DFT code, Ir's d orbitals hold 7.65 electrons, and dxy + dx²−y² − (dxz + dyz)/2 − dz² is −0.14, with z along the axis of Vzz. These counts move charge from anions to cations, so they compare only between sites with like neighbours, and to about 0.03 electron. A positive imbalance makes Vzz more positive, but uneven p orbitals, which aren't counted, often outweigh it.", "The isomer shift is against Ir metal, from the density at the nucleus by a straight line that is fitted to the measured shifts of 7 sites. So few sites make the known error itself unsure, and five of them are complex ions, which we calculated in salts of our own choice."]}, "run_times": {"this_property": ["r²SCAN single point with electric field gradients (36 atoms, 240 k-points): 1.7 min on 4 vCPUs (Intel Xeon).", "r²SCAN single point with electric field gradients on a coarser k-mesh as a check (36 atoms, 144 k-points): 59 s on 4 vCPUs (Intel Xeon).", "r²SCAN single point (36 atoms, 240 k-points): 29 s on 16 vCPUs (AMD EPYC).", "Together these used 19 vCPU-minutes."]}}